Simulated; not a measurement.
{"formula": "Ba3CaRu2O9", "space_group": "P-3m1", "property": "band gap and magnetic moments under pressure", "method": {"name": "r²SCAN, from cells of slightly less and more volume with the shape and atoms relaxed, at 0 K", "program": "dft", "known_error": "In our tests of r²SCAN on nine mostly stiff crystals without moments, the gap's dE/d ln V was on average 1.0 eV from the measured one and its dE/dP 7 meV per GPa, though a soft crystal's error per GPa can be many times that, and those tests say nothing of a magnet's slopes."}, "notes": ["The remaining notes are on the crystal's structure and ground state.", "r²SCAN can choose the wrong magnetic order, or give one to a crystal that really has none."], "caution": "Some of these results are doubtful; see the notes after them.", "values": {"gap_slope_with_pressure_meV_per_GPa": -6.5, "gap_slope_with_log_volume_eV": 0.87, "least_direct_gap_slope_with_log_volume_eV": 0.68, "log_moment_slope_with_log_volume": 0.47, "hydrostatic_bulk_modulus_GPa": 132}, "structure": {"cell": {"a": 5.814, "c": 7.162}, "sites": [["Ba", "1a", 0, 0, 0], ["Ba", "2d", "1/3", "2/3", 0.3287], ["Ca", "1b", 0, 0, 0.5], ["Ru", "2d", "1/3", "2/3", 0.838], ["O", "3e", 0.5, 0, 0], ["O", "6i", 0.1794, 0.8206, 0.687]], "relaxed_in": "r²SCAN", "starting_structure": "a calculated one from the Materials Project"}, "ground_state": {"method": "r²SCAN", "program": "dft", "energy_above_hull_meV_per_atom": 0, "band_gap_eV": 1.25, "magnetic_order": "antiferromagnetic"}, "notes_on_the_results": {"notes": ["With 2% less and more volume (steps of 0.02 in ln V), and the shape and atoms relaxed, in the same magnetic order, the pressure changes by +2.79 and −2.50 GPa, which is a bulk modulus of 132 GPa. Each 1% of volume changes a by 0.31% and c by 0.38%.", "The r²SCAN gap changes by −18 meV when squeezed and by +17 meV when stretched, so dE/d ln V is 0.87 eV and dE/dP is −6.5 meV per GPa.", "The least direct gap changes by −14 meV when squeezed and by +13 meV when stretched, so its dE/d ln V is 0.68 eV and its dE/dP is −5.1 meV per GPa.", "The integral of the spin density's size, which is 0.36 μB per atom, changes by −0.95% when squeezed and by +0.93% when stretched, so d ln m/d ln V is 0.47.", "A slope of under 1 eV in the volume is within the method's error, so even its sign is unsure.", "The remaining notes are on the crystal's structure and ground state.", "Without a U, the gap in r²SCAN of a compound with moments on an open d shell can be several times too narrow.", "The ground state leaves out spin–orbit coupling, which is strong on Ru, and can change or remove the moments, and with them the order and any gap."]}, "run_times": {"this_property": ["r²SCAN relaxation in a fixed cell, 5 runs (15 atoms, 243 k-points, spin-polarised): from 22 s (2 steps) to 32 s (5 steps) on 16 vCPUs (AMD EPYC), summing to 2.3 min.", "r²SCAN single point with band energies, 3 runs (15 atoms, 243 k-points, bands at 37 k-points, spin-polarised): 20 to 22 s each on 16 vCPUs (AMD EPYC), summing to 63 s.", "Together these used 54 vCPU-minutes."]}}